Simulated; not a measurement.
{"formula": "Sc2MgAu3", "space_group": "P4/mmm", "property": "Bader charges", "method": {"name": "r²SCAN, with Bader's analysis of the density", "program": "our DFT code", "known_error": "In our tests on over 100 crystals, our DFT code's and VASP's mean charges of an element differed by 0.01 e in the median, and by about 0.3 e at most, in perchlorates, where our DFT code's match a calculation with all the electrons."}, "notes": ["Sites are numbered by element in the order of the structure's list, and are given only where an element's atoms differ by 0.05 e or more.", "A Bader charge is not an oxidation state: in a salt it's usually smaller, and in an alloy it also counts how the atoms share the space.", "Our own script averages the atoms' charges, and gives any maximum of the density on a bond between two like atoms of a non-metal or metalloid to those atoms.", "Electrons between the atoms, as in an electride, count as an atom's unless the density has a maximum there.", "The values leave out spin–orbit coupling."], "caution": "The crystal's structure or ground state is in some doubt; see the notes after the results.", "structure": {"cell": {"a": 3.344, "c": 10.108}, "sites": [["Sc", "2g", 0, 0, 0.3286], ["Mg", "1a", 0, 0, 0], ["Au", "1d", 0.5, 0.5, 0.5], ["Au", "2h", 0.5, 0.5, 0.1667]], "relaxed_in": "r²SCAN", "starting_structure": "a calculated one from the Alexandria database"}, "values": {"mean_charges_e": {"Sc": 1.67, "Mg": 1.59, "Au": -1.64}, "charges_of_unlike_sites_e": {"Au1": -1.58, "Au2": -1.67}, "mean_basin_volumes_Å3": {"Sc": 10.8, "Mg": 6.1, "Au": 28.5}}, "ground_state": {"method": "r²SCAN", "program": "our DFT code", "energy_above_hull_meV_per_atom": 24, "magnetic_order": "none"}, "notes_on_the_results": {"notes": ["The remaining notes are on the crystal's structure and ground state.", "Another structure of this formula, one from Alexandria in space group P-3m1, lies 22 meV per atom below the crystal."]}, "run_times": {"this_property": ["Our DFT code, r²SCAN single point with Bader charges (6 atoms, 768 k-points): 20 s on 4 vCPUs (AMD EPYC)."]}}